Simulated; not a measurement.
{"material": "amorphous Hf₃₈La₃₁Zr₂₂Ta₉ oxide", "family": "amorphous high-κ oxides", "design": {"base": "Hf", "second": "La", "second_percent": 31, "third": "Zr", "third_percent": 22, "fourth": "Ta", "fourth_percent": 9, "nitrogen": 0}, "nominal_atomic_percent": {"Hf": 13.15, "La": 10.73, "O": 65.4, "Ta": 3.11, "Zr": 7.61}, "method": "One cell of this glass, which learned potentials quenched from the melt and DFT then relaxed. One cell's values scatter about the glass's. Springs kept the hot anions from pairing. So fast a quench leaves more disorder than a real glass has, and the composition may really crystallise or unmix. VASP then calculated the cells in r²SCAN+rVV10 at one k-point, without spin. A cell counts as relaxed if no force is over 0.15 eV/Å. A learned potential proposes how the ions follow a strain or a field, and directions in which it slides are pinned. That can leave one cell's modulus a fifth too high. The moduli are Voigt's averages, an upper bound. Neighbours are counted within 1.32 times the cation's usual distance to its three nearest anions, and their means are over the cations. The mean bond length averages each kind of bond's median. The formation energy is from the elements' crystals and molecules, whose runs had their own cutoff and k-meshes, with no correction. The electrons' responses are plain r²SCAN's. The spectrum is of independent electrons on a finer mesh, with the empty bands raised by HSE06's shift. Tauc's line is fitted where α is 30,000 to 200,000 per cm, and no gap is given where it ends well below the cells' lowest transitions. The index is at 633 nm, from ε∞ in a finite field, with that spectrum's dispersion.", "check_against_measurements": {"summary": "Against measurements on dense films and bulk glasses of oxides and oxynitrides, this method's mean error, and its root-mean-square error in a change, were: density 1% low and 5% (45 cases); Young's modulus 18% low and 21% (29 cases); index 1% high and 3% (34 cases); dielectric constant κ 3% low and 37% (76 cases); Tauc gap 13% low and 23% (31 cases, and 1 with no value). Over amorphous materials of all sorts, they were 1% high and 2% for 50 bond lengths, and 1% high and 13% for 53 coordination numbers. No formation energy or thermal conductivity was compared.", "properties": {"density": {"bar": "met", "least_change_taken_as_resolved": "12%"}, "Young's modulus": {"bar": "missed, with an error in a change of 21% (23% among films), against a bar of 11% and 64% for predicting no change", "least_change_taken_as_resolved": "26%"}, "refractive index": {"bar": "missed, with an error in a change of 4.1% among films, against a bar of 3.5% and 19% for predicting no change", "least_change_taken_as_resolved": "7%"}, "dielectric constant κ": {"bar": "missed, with an error in a change of 37% (45% among films), against a bar of 15% and 90% for predicting no change", "least_change_taken_as_resolved": "57%"}, "Tauc gap": {"bar": "missed, with an error in a change of 23%, against a bar of 9% and 39% for predicting no change", "least_change_taken_as_resolved": "26%"}, "mean bond length": {"bar": "missed, with an error in a change of 2.7% among films, against a bar of 2% and 22% for predicting no change", "least_change_taken_as_resolved": "4%"}, "mean coordination number": {"bar": "missed, with an error in a change of 13% (15% among films), against a bar of 10% and 69% for predicting no change", "least_change_taken_as_resolved": "17%"}}}, "known_limit": "In the comparison with measurements, five of nine films with much La or Zr had a calculated κ of 1.6 to 1.8 times the measured one, though two of LaLuO₃ had a third too little. So a rise in κ that comes from adding either may not be real.", "atoms_in_the_cell": {"Hf": 14, "La": 11, "O": 68, "Ta": 3, "Zr": 8}, "density_g_per_cm3": 7.074, "youngs_modulus_gpa": 113.523, "mean_coordination": 6.194, "mean_bond_length_angstrom": 2.21, "formation_energy_ev_per_atom": -3.667, "bulk_modulus_gpa": 101.73, "shear_modulus_gpa": 43.197, "failures": [], "structure_from_the_learned_potential": {"cubic_cell_side_angstrom": 11.479, "positions_angstrom": {"Hf": [[3.318, 5.73, 3.464], [2.625, 4.723, 11.347], [9.236, 0.279, 1.016], [5.063, 8.152, 4.8], [3.425, 2.428, 5.326], [7.113, 9.427, 2.66], [10.4, 8.888, 1.489], [3.554, 0.404, 7.914], [3.12, 1.484, 0.357], [6.477, 2.454, 7.375], [2.347, 8.63, 7.407], [9.439, 7.468, 4.771], [7.383, 8.999, 10.645], [11.362, 5.89, 1.854]], "La": [[8.506, 1.586, 4.041], [4.24, 4.881, 8.142], [5.052, 7.002, 0.845], [3.719, 11.044, 3.62], [0.294, 6.092, 8.123], [0.042, 10.771, 9.413], [7.414, 10.668, 7.438], [6.611, 4.974, 4.55], [9.775, 2.463, 7.354], [11.155, 2.731, 0.274], [0.348, 4.04, 4.563]], "O": [[7.443, 7.033, 11.454], [10.013, 7.102, 0.521], [2.791, 4.212, 4.695], [3.479, 0.434, 5.892], [6.231, 6.243, 8.085], [7.077, 3.161, 3.102], [6.29, 7.58, 3.23], [7.679, 8.5, 8.721], [3.201, 9.013, 5.509], [1.595, 1.805, 4.339], [3.502, 7.827, 3.353], [10.633, 0.216, 4.877], [1.332, 8.12, 9.195], [3.7, 7.172, 7.891], [3.272, 8.819, 0.116], [9.862, 4.674, 0.753], [6.109, 9.327, 0.95], [9.852, 3.063, 5.133], [10.009, 6.609, 6.624], [10.995, 2.897, 9.339], [5.536, 0.731, 7.73], [5.692, 3.245, 9.088], [5.738, 10.003, 3.991], [0.647, 7.891, 1.912], [4.468, 1.871, 3.598], [4.671, 6.182, 5.069], [5.395, 8.352, 10.265], [0.131, 9.356, 11.295], [9.43, 5.929, 9.301], [8.314, 1.889, 0.211], [7.916, 4.187, 7.12], [0.705, 9.898, 7.049], [3.641, 0.422, 10.143], [7.889, 1.926, 8.947], [8.852, 9.786, 0.339], [0.67, 4.119, 2.045], [4.242, 5.476, 10.589], [5.336, 3.34, 5.959], [5.894, 8.931, 6.535], [4.173, 11.407, 1.204], [10.575, 0.54, 11.01], [1.331, 6.234, 3.712], [10.14, 6.044, 3.521], [1.549, 0.802, 8.451], [8.89, 9.409, 5.836], [1.387, 7.252, 6.296], [1.529, 1.016, 1.432], [11.1, 8.708, 4.803], [10.268, 1.636, 2.305], [6.48, 10.702, 10.081], [3.476, 3.29, 1.181], [1.939, 2.759, 10.683], [7.826, 11.341, 2.481], [1.533, 10.274, 3.601], [2.095, 4.772, 9.109], [3.777, 9.88, 8.327], [10.654, 10.688, 2.163], [3.185, 2.61, 7.424], [9.888, 11.165, 7.613], [7.804, 1.305, 6.298], [7.7, 6.742, 5.594], [5.604, 2.167, 0.241], [8.936, 8.533, 2.98], [0.427, 3.858, 7.026], [7.516, 4.409, 10.87], [0.929, 5.966, 11.299], [5.094, 4.9, 2.656], [2.983, 6.019, 1.422]], "Ta": [[10.59, 10.254, 6.023], [8.865, 5.822, 11.103], [7.022, 2.647, 10.514]], "Zr": [[4.628, 10.308, 11.01], [8.181, 6.115, 7.518], [5.426, 8.07, 8.274], [1.601, 8.226, 4.314], [1.519, 7.967, 11.308], [0.489, 0.532, 3.129], [1.396, 2.874, 8.605], [5.335, 2.95, 2.155]]}}, "structure_relaxed_by_dft": {"cubic_cell_side_angstrom": 11.445, "positions_angstrom": {"Hf": [[3.304, 5.708, 3.454], [2.615, 4.709, 11.305], [9.204, 0.256, 1.003], [5.043, 8.138, 4.794], [3.406, 2.416, 5.298], [7.091, 9.39, 2.652], [10.371, 8.856, 1.499], [3.552, 0.405, 7.881], [3.164, 1.487, 0.343], [6.477, 2.475, 7.333], [2.314, 8.607, 7.371], [9.422, 7.456, 4.772], [7.388, 8.905, 10.598], [11.343, 5.865, 1.861]], "La": [[8.494, 1.608, 4.01], [4.217, 4.864, 8.069], [5.028, 6.981, 0.858], [3.703, 11.015, 3.592], [0.281, 6.065, 8.15], [0.037, 10.71, 9.383], [7.391, 10.659, 7.453], [6.6, 4.993, 4.559], [9.737, 2.474, 7.341], [11.138, 2.713, 0.281], [0.342, 4.058, 4.577]], "O": [[7.419, 6.983, 0.017], [9.977, 7.063, 0.561], [2.777, 4.215, 4.709], [3.463, 0.428, 5.862], [6.159, 6.222, 7.995], [7.072, 3.192, 3.091], [6.273, 7.545, 3.217], [7.724, 8.336, 8.684], [3.179, 8.994, 5.479], [1.59, 1.812, 4.341], [3.506, 7.797, 3.328], [10.602, 0.262, 4.866], [1.304, 8.101, 9.167], [3.65, 7.144, 7.862], [3.271, 8.806, 0.086], [9.827, 4.63, 0.81], [6.118, 9.314, 0.918], [9.798, 3.096, 5.122], [9.98, 6.619, 6.632], [10.963, 2.925, 9.318], [5.525, 0.74, 7.688], [5.667, 3.227, 9.057], [5.712, 9.965, 3.976], [0.658, 7.875, 1.925], [4.466, 1.881, 3.586], [4.636, 6.17, 5.07], [5.404, 8.3, 10.233], [0.118, 9.303, 11.267], [9.417, 5.896, 9.308], [8.27, 1.855, 0.205], [7.879, 4.209, 7.131], [0.69, 9.877, 7.029], [3.692, 0.439, 10.093], [7.861, 1.895, 8.908], [8.838, 9.74, 0.316], [0.713, 4.099, 2.034], [4.24, 5.463, 10.564], [5.304, 3.357, 5.945], [5.874, 8.924, 6.529], [4.173, 11.353, 1.192], [10.568, 0.526, 10.993], [1.321, 6.214, 3.68], [10.122, 6.018, 3.536], [1.548, 0.783, 8.449], [8.853, 9.394, 5.823], [1.359, 7.234, 6.265], [1.568, 1.016, 1.441], [11.062, 8.712, 4.779], [10.241, 1.632, 2.282], [6.507, 10.601, 9.946], [3.479, 3.305, 1.181], [1.951, 2.735, 10.65], [7.811, 11.297, 2.482], [1.525, 10.244, 3.576], [2.088, 4.751, 9.099], [3.752, 9.843, 8.303], [10.622, 10.659, 2.167], [3.173, 2.589, 7.403], [9.845, 11.147, 7.609], [7.773, 1.304, 6.253], [7.672, 6.765, 5.585], [5.551, 2.129, 0.239], [8.906, 8.504, 2.983], [0.441, 3.846, 7.006], [7.487, 4.365, 10.863], [0.892, 5.938, 11.245], [5.074, 4.921, 2.634], [2.926, 6.038, 1.396]], "Ta": [[10.548, 10.25, 5.998], [8.84, 5.765, 11.109], [6.978, 2.613, 10.468]], "Zr": [[4.642, 10.26, 10.963], [8.149, 6.188, 7.543], [5.366, 8.047, 8.244], [1.584, 8.211, 4.275], [1.52, 7.925, 11.285], [0.487, 0.549, 3.105], [1.393, 2.854, 8.584], [5.333, 2.966, 2.147]]}}, "run_times": ["melt and quench on the learned potential PET-MAD-S 1.6 (with VASP's single points, to correct its pressure), 6 runs (98 to 104 atoms): 8,244 to 11,027 s each on 4 vCPUs (AMD EPYC).", "r²SCAN+rVV10 relaxation in VASP, 6 runs (98 to 104 atoms): 496 to 4,114 s each on 16 vCPUs (AMD EPYC).", "r²SCAN response to a field in VASP, 4 runs (98 to 101 atoms): 1,655 to 4,829 s each on 16 vCPUs (AMD EPYC, Intel Xeon).", "r²SCAN+rVV10 force constants in VASP, 4 runs (98 to 101 atoms): 764 to 1,169 s each on 16 vCPUs (AMD EPYC, Intel Xeon).", "r²SCAN+rVV10 elastic constants in VASP, 6 runs (98 to 104 atoms): 1,792 to 3,880 s each on 16 vCPUs (AMD EPYC).", "HSE06 levels in VASP, 4 runs (98 to 101 atoms): 226 to 486 s each on 16 vCPUs (AMD EPYC, Intel Xeon).", "r²SCAN optical spectrum in VASP, 4 runs (98 to 101 atoms): 1,035 to 1,663 s each on 16 vCPUs (AMD EPYC)."]}